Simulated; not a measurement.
{"material": "ErGa₃ on 6H-SiC(000-1)", "family": "contacts to silicon carbide", "design": {"semiconductor": "6H-SiC", "face": "(000-1)", "contact": "ErGa3"}, "name": "ErGa₃ on 6H-SiC(000-1)", "semiconductor": "6H-SiC", "semiconductor_face": "(000-1)", "contact": "ErGa3", "contact_structure": "relaxed from COD 1525486", "contact_space_group": "Pm-3m", "spin": "none, so any magnetic order is left out", "terminating_element": null, "segregated_element": null, "method": "Periodic cells of alternating semiconductor and contact, each with two interfaces and its own orientation of the contact, which takes the strain. The learned potential PET-MAD chose each cell's endings and arrangement. Our DFT code then relaxed all but the semiconductor's middle in r²SCAN (PAW, 480 eV). A barrier joins r²SCAN's Fermi level to the bulk's HSE06 band edges through the electrostatic potential in that middle, with spin–orbit coupling in the valence edge. It is the named face's, and the interface energy is the mean of that face's and the opposite one's. The interface energy is against the bulk semiconductor and the strained contact, whose strain energy is the learned potential's, at the chemical potentials given, which are in the middle of any range that is left free, and against the pure element for any added atoms. That with no reservoir has each cell at the potentials that favour it least, of those that the two crystals allow. A relaxation has settled once its forces are under 0.12 eV/Å and the next step promises under 0.03 eV, or once they are under 0.35 eV/Å and two steps have gained under 0.03 eV.", "check_against_measurements": {"summary": "This method failed its comparison with measurements on such contacts. Against 8 published barriers of cleanly laid or reacted contacts on bare 6H-SiC, it was 0.39 eV off (root mean square), and 0.18 eV too high on average. Seven more, on oxygen-covered 3C-SiC, were 0.71 eV too low. Over all 15, the difference between two contacts was 0.51 eV off, which is worse than the 0.41 eV of predicting none, and had the right sign in only 12 of 23 pairs that differ by 0.2 eV or more. Most compounds, and interface energies, are unchecked. The calculated gaps are 0.11 to 0.14 eV under the measured ones in Hara's thesis (Kyoto University). So these values are this method's, and aren't known to be a real contact's.", "properties": {}}, "known_limit": "Where our DFT code holds a lanthanide's 4f shell in the core, it uses pslibrary's PAW files with an added f projector. That projector was set by agreement with VASP, so a repeat in VASP isn't wholly independent.", "notes": ["with one cell, the barrier is that of the arrangement found, and another search could give a different one", "on this polar face the barrier is rough, as the potential's slope in the semiconductor's middle is followed in a straight line to the face", "the 4f electrons of Er are held in the core, as for a trivalent atom", "every interface is clean and at 0 K; the search lets the outer 3 to 4 Å of each crystal mix, which for a reactive metal can take up most or all of the contact, as that may be only 11 Å thick", "the search is short and can miss the lowest arrangement, and the barriers have no image lowering or band bending", "the k-mesh is shifted to leave out the zone's centre, so states at a band's very edge aren't sampled; a negative barrier means that the Fermi level lies in the band, and its size is rough", "VASP supplied the band edges' small steps from the k-mesh to the true extrema, and the spin–orbit shift", "the learned potential was given Y in place of Er", "the search could add or remove outer atoms, so the element that meets the contact needn't be the one that usually ends this face"], "electron_barrier_eV": 1.86, "hole_barrier_eV": 1.05, "hse06_band_gap_eV": 2.91, "interface_energy_J_per_m2": 1.35, "interface_energy_with_no_reservoir_J_per_m2": 2.23, "values_are": "means over the cells", "cells_without_a_result": 0, "barrier_standard_error_eV": 0.27, "barrier_standard_error_is": "from the 0.27 eV by which such a contact's cells usually scatter", "chemical_potentials_against_the_elements_eV": {"Si": -0.36, "C": -0.36, "Er": -1.09, "Ga": -0.36}, "cells": [{"contact_face": "(111)", "contact_strains_percent": [3.5, 3.5], "area_angstrom2": 32.8, "formula": "C36Er9Ga17Si36", "electron_barrier_eV": 1.86, "hole_barrier_eV": 1.05, "interface_energy_J_per_m2": 1.35, "rough_electron_barrier_at_the_opposite_face_eV": 1.12, "k_mesh": [6, 6, 1], "largest_force_eV_per_angstrom": 0.086, "relaxation_settled": true, "thickest_mixed_layer_angstrom": 0.0, "contact_atoms": 26, "contact_atoms_over_3.6_angstrom_from_the_semiconductors": 20, "structure_from_the_learned_potential": {"lattice_angstrom": [[6.153, 0.0, 0.0], [3.077, 5.329, 0.0], [-2.674, -2.012, 39.469]], "species": ["Ga", "Ga", "Ga", "Er", "Er", "Er", "Ga", "Ga", "Si", "Si", "Si", "Si", "C", "C", "C", "C", "Si", "Si", "Si", "Si", "C", "C", "C", "C", "Si", "Si", "Si", "Si", "C", "C", "C", "C", "Si", "Si", "Si", "Si", "C", "C", "C", "C", "Si", "Si", "Si", "Si", "C", "C", "C", "C", "Si", "Si", "Si", "Si", "C", "C", "C", "C", "Si", "Si", "Si", "Si", "C", "C", "C", "C", "Si", "Si", "Si", "Si", "C", "C", "C", "C", "Si", "Si", "Si", "Si", "C", "C", "C", "C", "Er", "Er", "Er", "Ga", "Ga", "Ga", "Er", "Ga", "Ga", "Ga", "Ga", "Ga", "Ga", "Er", "Ga", "Ga", "Ga", "Er"], "cartesian_positions_angstrom": [[2.454, 1.878, -15.631], [4.22, 4.939, -15.629], [5.989, 1.878, -15.558], [7.287, 4.677, -15.341], [4.118, 2.956, -13.485], [1.54, 0.888, -12.907], [6.751, 3.613, -12.531], [4.855, 0.355, -12.529], [4.614, 4.398, -10.472], [3.114, 1.799, -10.469], [6.12, 1.798, -10.404], [7.687, 4.444, -10.284], [1.542, 0.888, -9.896], [3.085, 3.55, -9.766], [6.132, 3.553, -9.715], [4.607, 0.909, -9.715], [1.538, 0.89, -7.918], [3.085, 3.55, -7.868], [6.145, 3.552, -7.839], [4.614, 0.898, -7.839], [1.541, 2.658, -7.266], [0.009, 0.003, -7.266], [3.066, 0.007, -7.259], [4.611, 2.668, -7.228], [0.006, 0.002, -5.356], [1.541, 2.661, -5.356], [6.149, 5.333, -5.352], [4.615, 2.666, -5.338], [4.616, 0.886, -4.725], [6.157, 3.555, -4.725], [1.538, 0.889, -4.722], [3.075, 3.555, -4.724], [4.615, 0.888, -2.831], [6.153, 3.553, -2.831], [1.538, 0.888, -2.831], [3.077, 3.553, -2.831], [3.077, 1.776, -2.204], [4.615, 4.441, -2.204], [6.153, 1.776, -2.204], [7.692, 4.441, -2.204], [3.077, 1.776, -0.317], [4.615, 4.441, -0.317], [6.153, 1.776, -0.317], [7.692, 4.441, -0.317], [0.0, 0.0, 0.307], [1.538, 2.664, 0.307], [6.153, 5.329, 0.307], [4.615, 2.664, 0.307], [0.0, 0.0, 2.2], [1.538, 2.664, 2.2], [6.153, 5.329, 2.2], [4.615, 2.664, 2.2], [3.077, 1.776, 2.831], [4.615, 4.441, 2.831], [6.153, 1.776, 2.831], [7.692, 4.441, 2.831], [3.076, 1.774, 4.726], [4.615, 4.44, 4.726], [6.154, 1.774, 4.725], [7.692, 4.439, 4.72], [4.615, 0.883, 5.346], [6.156, 3.552, 5.346], [1.538, 0.886, 5.353], [3.074, 3.552, 5.346], [4.614, 0.872, 7.239], [3.065, 3.556, 7.24], [6.164, 3.556, 7.24], [1.538, 0.884, 7.252], [4.615, 2.66, 7.816], [9.228, 5.324, 7.867], [6.155, 5.324, 7.868], [1.537, 2.663, 7.867], [4.616, 2.661, 9.679], [3.039, 0.019, 9.797], [0.038, 0.017, 9.797], [1.539, 2.617, 9.797], [1.538, 0.884, 10.394], [4.615, 0.904, 10.423], [6.138, 3.54, 10.424], [3.093, 3.539, 10.424], [7.692, 4.44, 12.065], [4.618, 2.665, 12.384], [1.538, 0.896, 14.24], [2.887, 3.672, 14.602], [6.347, 3.673, 14.599], [4.617, 0.662, 14.601], [4.617, 2.664, 16.853], [0.074, 0.045, 16.787], [3.017, 0.038, 16.782], [1.537, 2.605, 16.782], [4.612, 4.467, 19.237], [6.152, 1.785, 19.272], [3.066, 1.78, 19.245], [7.689, 4.448, 19.204], [4.631, 0.955, 21.634], [3.142, 3.517, 21.624], [6.121, 3.516, 21.64], [1.559, 0.877, 21.688]]}, "structure_relaxed_in_r2scan": {"lattice_angstrom": [[6.153, 0.0, 0.0], [3.077, 5.329, 0.0], [-2.713, -2.019, 39.211]], "species": ["Ga", "Ga", "Ga", "Er", "Er", "Er", "Ga", "Ga", "Si", "Si", "Si", "Si", "C", "C", "C", "C", "Si", "Si", "Si", "Si", "C", "C", "C", "C", "Si", "Si", "Si", "Si", "C", "C", "C", "C", "Si", "Si", "Si", "Si", "C", "C", "C", "C", "Si", "Si", "Si", "Si", "C", "C", "C", "C", "Si", "Si", "Si", "Si", "C", "C", "C", "C", "Si", "Si", "Si", "Si", "C", "C", "C", "C", "Si", "Si", "Si", "Si", "C", "C", "C", "C", "Si", "Si", "Si", "Si", "C", "C", "C", "C", "Er", "Er", "Er", "Ga", "Ga", "Ga", "Er", "Ga", "Ga", "Ga", "Ga", "Ga", "Ga", "Er", "Ga", "Ga", "Ga", "Er"], "cartesian_positions_angstrom": [[2.516, 1.89, -15.492], [4.263, 4.908, -15.486], [6.001, 1.898, -15.382], [7.331, 4.699, -15.305], [4.129, 2.966, -13.288], [1.64, 0.83, -12.804], [6.921, 3.525, -12.641], [4.997, 0.276, -12.6], [4.583, 4.384, -10.474], [3.109, 1.827, -10.462], [6.113, 1.793, -10.411], [7.663, 4.453, -10.331], [1.538, 0.886, -9.9], [3.051, 3.566, -9.738], [6.119, 3.548, -9.73], [4.597, 0.914, -9.72], [1.532, 0.89, -7.922], [3.067, 3.556, -7.865], [6.132, 3.55, -7.856], [4.604, 0.904, -7.85], [1.527, 2.658, -7.26], [-0.001, 0.01, -7.26], [3.06, 0.006, -7.26], [4.599, 2.672, -7.226], [0.0, 0.005, -5.356], [1.533, 2.66, -5.357], [6.143, 5.333, -5.355], [4.607, 2.668, -5.343], [4.611, 0.888, -4.725], [6.151, 3.555, -4.725], [1.534, 0.89, -4.72], [3.069, 3.556, -4.724], [4.615, 0.888, -2.831], [6.153, 3.553, -2.831], [1.538, 0.888, -2.831], [3.077, 3.553, -2.831], [3.077, 1.776, -2.204], [4.615, 4.441, -2.204], [6.153, 1.776, -2.204], [7.692, 4.441, -2.204], [3.077, 1.776, -0.317], [4.615, 4.441, -0.317], [6.153, 1.776, -0.317], [7.692, 4.441, -0.317], [0.0, 0.0, 0.307], [1.538, 2.664, 0.307], [6.153, 5.329, 0.307], [4.615, 2.664, 0.307], [0.0, 0.0, 2.2], [1.538, 2.664, 2.2], [6.153, 5.329, 2.2], [4.615, 2.664, 2.2], [3.077, 1.776, 2.831], [4.615, 4.441, 2.831], [6.153, 1.776, 2.831], [7.692, 4.441, 2.831], [3.076, 1.776, 4.726], [4.615, 4.442, 4.726], [6.154, 1.776, 4.726], [7.692, 4.441, 4.72], [4.615, 0.885, 5.348], [6.156, 3.554, 5.348], [1.539, 0.888, 5.356], [3.075, 3.554, 5.348], [4.616, 0.872, 7.241], [3.064, 3.56, 7.241], [6.168, 3.56, 7.241], [1.539, 0.888, 7.257], [4.616, 2.664, 7.819], [9.228, 5.327, 7.878], [6.157, 5.327, 7.877], [1.539, 2.668, 7.878], [4.616, 2.665, 9.666], [3.028, 0.029, 9.801], [0.051, 0.029, 9.801], [1.54, 2.607, 9.801], [1.54, 0.888, 10.418], [4.616, 0.913, 10.443], [6.133, 3.54, 10.443], [3.099, 3.541, 10.443], [7.692, 4.442, 11.989], [4.614, 2.664, 12.301], [1.546, 0.892, 14.245], [2.881, 3.669, 14.538], [6.343, 3.663, 14.537], [4.617, 0.666, 14.53], [4.61, 2.662, 16.781], [0.042, 0.028, 16.724], [3.068, 0.01, 16.71], [1.539, 2.642, 16.72], [4.601, 4.45, 19.152], [6.156, 1.775, 19.167], [3.04, 1.771, 19.126], [7.682, 4.45, 19.122], [4.632, 0.895, 21.525], [3.092, 3.542, 21.51], [6.186, 3.548, 21.532], [1.569, 0.877, 21.561]]}}], "notes_on_the_results": {"notes": ["the search could add or remove atoms at the chemical potentials given, as if from a reservoir, and the interface energy includes what that gained; had the two crystals been their only source, with pure elements left over, the same cells would give 2.23 J/m², or less if those elements reacted in turn"]}, "run_times": ["structure search with the learned potential PET-MAD (98 atoms): 515 s on 16 vCPUs (AMD EPYC).", "r²SCAN relaxation in our DFT code (98 atoms): 313 s on 16 vCPUs (Intel Xeon).", "r²SCAN single point in our DFT code (98 atoms): 469 s on 16 vCPUs (Intel Xeon)."]}